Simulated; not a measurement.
{"formula": "Li7Sn3", "space_group": "P2_1/m", "property": "Seebeck coefficient against doping and temperature", "of": {"carriers": "holes"}, "method": {"name": "Boltzmann equation at a constant relaxation time, on r²SCAN's bands with spin–orbit coupling", "program": "The DFT code and BoltzTraP2 26.3.1", "known_error": "In our tests on six undoped semimetals at 300 K, it had the wrong sign in four, and missed the measured coefficients by 9 to 177 μV/K. In later tests with the DFT code on ScAs and WSi₂, whose bands overlap by over 1 eV, it had the right signs, and missed their small coefficients by up to 7 μV/K. Our only test on a doped crystal whose bands overlap by over 0.1 eV in r²SCAN was Cu₃SbSe₄, which is really a semiconductor, and there it missed measured coefficients by up to 340 μV/K."}, "notes": ["Each mass is that of one parabolic band with as many holes and the same conductivity or Seebeck coefficient. Those are of the holes alone, and count the undoped crystal's own among them.", "The values without an axis are for grains of all orientations side by side. In so low a symmetry the axes are the conductivity's principal ones, which are found anew at each doping and temperature.", "While one sign of carrier conducts, the coefficient depends on how the relaxation time changes with energy, and not on its length. The second set of values has scattering in proportion to the density of states, which in doped crystals missed measurements by more, nearly always falling short, and sometimes had the wrong sign. Among undoped semimetals it had the measured sign in CoSi, NbP, NbAs, TaAs and ScAs, but on r²SCAN's bands not in Fe₂VAl.", "Doping only moves the Fermi level in the static crystal's bands, which is crude at 10²¹ per cm³. Phonon drag and polarons are left out, and whether the crystal can be so doped or so heated isn't calculated."], "caution": "Some of these results are doubtful; see the notes after them.", "structure": {"cell": {"a": 8.52, "b": 4.726, "c": 9.409, "beta": 106.06}, "sites": [["Li", "2e", 0.0041, 0.25, 0.3779], ["Li", "2e", 0.1858, 0.25, 0.1648], ["Li", "2e", 0.2026, 0.25, 0.6801], ["Li", "2e", 0.4005, 0.25, 0.9852], ["Li", "2e", 0.3994, 0.25, 0.4644], ["Li", "2e", 0.6042, 0.25, 0.2756], ["Li", "2e", 0.9936, 0.25, 0.8705], ["Sn", "2e", 0.5975, 0.25, 0.7745], ["Sn", "2e", 0.8026, 0.25, 0.5681], ["Sn", "2e", 0.8036, 0.25, 0.0827]], "relaxed_in": "r²SCAN", "starting_structure": "a measured one from the Crystallography Open Database"}, "values": {"seebeck_coefficient_microvolt_per_K": null}, "ground_state": {"method": "r²SCAN", "program": "dft", "energy_above_hull_meV_per_atom": 0, "magnetic_order": "none"}, "notes_on_the_results": {"notes": ["The interpolation misses further points by about 14 meV, which is more than our check allows. So the figures are only a guide, and aren't counted as this crystal's values.", "The undoped crystal's own electrons and holes change the coefficient by 10 μV/K or more up to 10²⁰ per cm³ at 300 K, up to 10²¹ at 600 K and up to 10²¹ at 900 K, and the second set's often at heavier doping and lower temperature too. Those values hang on the overlap, and on giving electrons and holes the same relaxation time. r²SCAN can close a real gap.", "The bands have an overlap of 2.36 eV, against an overlap of 2.42 eV without spin–orbit coupling. A narrow gap or an overlap can change much with the method, and these results with it.", "Within 0.3 eV of their top, the valence bands have maxima at the zone-boundary point k = (0.5, 0, −0.5) (one valley). Here k is in the reciprocal axes of the conventional cell. Valleys with a barrier of under 15 meV between them count as one.", "BoltzTraP2 interpolated the bands from 765 k-points that symmetry leaves distinct, and misses further points in and around the overlap by about 14 meV.", "If the real crystal has a gap, even HSE06 may leave it too narrow or closed, since the structure was relaxed without one, which can move the bonds that set it.", "The undoped values hang on the overlap, and the coefficient above all on the assumption that electrons and holes have the same relaxation time.", "The highest power factor is sought among the dopings of 10¹⁷ to 10²¹ per cm³ that give the coefficient the carriers' own sign, and leave the Fermi level within 0.5 eV of the overlap. At 300, 600 and 900 K it is still rising at one of those limits. At 300, 600 and 900 K its coefficient is under 100 μV/K in size, so the carriers' own conduction of heat would leave a poor thermoelectric."]}, "run_times": {"this_property": ["r²SCAN+SOC single point with band energies, 4 runs (20 atoms, 144 k-points): from 37 s (bands at 33 k-points) to 1.9 min (bands at 235 k-points) on 16 vCPUs (AMD EPYC), summing to 6.2 min.", "BoltzTraP2, band interpolation and Boltzmann transport (20 atoms, 18 bands, 765 irreducible k-points): 23 s on 4 vCPUs (AMD EPYC).", "BoltzTraP2, band interpolation and search for valleys (20 atoms, 18 bands, 765 irreducible k-points): 15 s on 4 vCPUs (AMD EPYC).", "Together these used 1.7 vCPU-hours."]}}